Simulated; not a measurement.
{"formula": "C4H5LiO2", "space_group": "C2/c", "property": "infrared spectrum", "method": {"name": "r²SCAN+rVV10, from the harmonic vibrations at Γ and the Born charges, with the response to a field in r²SCAN", "program": "dft", "known_error": "In our tests of r²SCAN on 200 measured infrared and Raman lines of 41 crystals, half of the frequencies were within 1.6% and nine in ten within 7%, soft ones worst, but no intensity was compared with a measurement."}, "notes": ["By symmetry, the optical modes are 36Ag + 36Bg, seen in Raman spectra alone; and 35Au + 34Bu, seen in infrared spectra alone.", "Only a few kinds of bond are examined in naming a mode's motion, so it may also stretch others.", "The lines are at their harmonic, transverse frequencies. Stability away from Γ wasn't calculated. Intensities are areas, averaged over directions and for a mole of the formula as it's written. A relative one has the largest as 100, and is null where symmetry forbids the line. Brackets give the direction of the field that is absorbed. Only the main shares of the kinetic energy are given.", "Harmonic stretches of bonds to H lie several per cent above the real ones.", "The remaining notes are on the crystal's structure and ground state.", "The gap in r²SCAN+rVV10 is typically 20 to 30% too narrow, by our tests."], "caution": "Some of these results are doubtful; see the notes after them.", "values": {"infrared_active_lines": 69, "strongest_line_cm-1": 1577, "its_intensity_km_per_mol": 658, "total_intensity_km_per_mol": 2969, "highest_polar_longitudinal_frequency_cm-1": 3158, "lines": [{"frequency_cm-1": 64, "symmetry": "Bu (⊥ b)", "relative_intensity": 0, "raman_active": false, "kinetic_energy": "C 71%, H 19%"}, {"frequency_cm-1": 70, "symmetry": "Bg", "relative_intensity": null, "raman_active": true, "kinetic_energy": "C 64%, O 22%", "motion": "shifts C₄H₅O₂ groups"}, {"frequency_cm-1": 76, "symmetry": "Au (∥ b)", "relative_intensity": 0, "raman_active": false, "kinetic_energy": "C 52%, O 28%, H 16%", "motion": "turns C₄H₅O₂ groups"}, {"frequency_cm-1": 91, "symmetry": "Ag", "relative_intensity": null, "raman_active": true, "kinetic_energy": "C 64%, O 22%", "motion": "shifts C₄H₅O₂ groups"}, {"frequency_cm-1": 92, "symmetry": "Bg", "relative_intensity": null, "raman_active": true, "kinetic_energy": "C 52%, O 33%"}, {"frequency_cm-1": 94, "symmetry": "Bu (⊥ b)", "relative_intensity": 0, "raman_active": false, "kinetic_energy": "C 55%, O 25%, H 15%", "motion": "turns C₄H₅O₂ groups"}, {"frequency_cm-1": 97, "symmetry": "Au (∥ b)", "relative_intensity": 0, "raman_active": false, "kinetic_energy": "O 50%, C 39%", "motion": "shifts C₄H₅O₂ groups"}, {"frequency_cm-1": 102, "symmetry": "Ag", "relative_intensity": null, "raman_active": true, "kinetic_energy": "O 54%, C 35%", "motion": "turns C₄H₅O₂ groups"}, {"frequency_cm-1": 105, "symmetry": "Bg", "relative_intensity": null, "raman_active": true, "kinetic_energy": "C 70%, H 18%"}, {"frequency_cm-1": 107, "symmetry": "Ag", "relative_intensity": null, "raman_active": true, "kinetic_energy": "C 78%, H 16%", "motion": "shifts C₄H₅O₂ groups"}, {"frequency_cm-1": 117, "symmetry": "Bg", "relative_intensity": null, "raman_active": true, "kinetic_energy": "C 38%, H 32%, O 29%", "motion": "turns C₄H₅O₂ groups"}, {"frequency_cm-1": 120, "symmetry": "Au (∥ b)", "relative_intensity": 0, "raman_active": false, "kinetic_energy": "C 52%, H 43%", "motion": "turns C₄H₅O₂ groups"}, {"frequency_cm-1": 121, "symmetry": "Bu (⊥ b)", "relative_intensity": 0, "raman_active": false, "kinetic_energy": "O 60%, C 30%"}, {"frequency_cm-1": 132, "symmetry": "Bg", "relative_intensity": null, "raman_active": true, "kinetic_energy": "C 37%, H 32%, O 30%", "motion": "bends C₄H₅O₂ groups"}, {"frequency_cm-1": 142, "symmetry": "Ag", "relative_intensity": null, "raman_active": true, "kinetic_energy": "C 53%, O 32%", "motion": "shifts C₄H₅O₂ groups"}, {"frequency_cm-1": 143, "symmetry": "Au (∥ b)", "relative_intensity": 0, "raman_active": false, "kinetic_energy": "C 59%, H 22%, O 19%"}, {"frequency_cm-1": 162, "symmetry": "Au (∥ b)", "relative_intensity": 0, "raman_active": false, "kinetic_energy": "C 56%, O 26%, H 17%", "motion": "shifts C₄H₅O₂ groups"}, {"frequency_cm-1": 172, "symmetry": "Ag", "relative_intensity": null, "raman_active": true, "kinetic_energy": "O 63%, C 27%"}, {"frequency_cm-1": 178, "symmetry": "Bg", "relative_intensity": null, "raman_active": true, "kinetic_energy": "O 64%, C 21%"}, {"frequency_cm-1": 184, "symmetry": "Ag", "relative_intensity": null, "raman_active": true, "kinetic_energy": "H 42%, O 28%, C 25%"}, {"frequency_cm-1": 184, "symmetry": "Bu (⊥ b)", "relative_intensity": 0, "raman_active": false, "kinetic_energy": "H 59%, C 39%", "motion": "bends C₄H₅O₂ groups"}, {"frequency_cm-1": 197, "symmetry": "Bg", "relative_intensity": null, "raman_active": true, "kinetic_energy": "C 50%, H 25%, O 24%"}, {"frequency_cm-1": 199, "symmetry": "Ag", "relative_intensity": null, "raman_active": true, "kinetic_energy": "C 54%, O 23%, H 20%", "motion": "bends C₄H₅O₂ groups"}, {"frequency_cm-1": 200, "symmetry": "Au (∥ b)", "relative_intensity": 0, "raman_active": false, "kinetic_energy": "O 72%", "motion": "bends C₄H₅O₂ groups"}, {"frequency_cm-1": 209, "symmetry": "Bu (⊥ b)", "relative_intensity": 0, "raman_active": false, "kinetic_energy": "O 66%, C 17%, H 16%", "motion": "bends C₄H₅O₂ groups"}, {"frequency_cm-1": 219, "symmetry": "Bu (⊥ b)", "relative_intensity": 0, "raman_active": false, "kinetic_energy": "C 50%, H 32%", "motion": "bends C₄H₅O₂ groups"}, {"frequency_cm-1": 223, "symmetry": "Au (∥ b)", "relative_intensity": 0, "raman_active": false, "kinetic_energy": "C 52%, H 30%", "motion": "bends C₄H₅O₂ groups"}, {"frequency_cm-1": 226, "symmetry": "Ag", "relative_intensity": null, "raman_active": true, "kinetic_energy": "H 38%, O 29%, C 23%", "motion": "bends C₄H₅O₂ groups"}, {"frequency_cm-1": 240, "symmetry": "Au (∥ b)", "relative_intensity": 0, "raman_active": false, "kinetic_energy": "O 58%, C 23%", "motion": "bends C₄H₅O₂ groups"}, {"frequency_cm-1": 244, "symmetry": "Bu (⊥ b)", "relative_intensity": 2, "raman_active": false, "kinetic_energy": "H 59%, C 34%", "motion": "bends C₄H₅O₂ groups"}, {"frequency_cm-1": 245, "symmetry": "Bg", "relative_intensity": null, "raman_active": true, "kinetic_energy": "O 53%, C 32%", "motion": "bends C₄H₅O₂ groups"}, {"frequency_cm-1": 252, "symmetry": "Ag", "relative_intensity": null, "raman_active": true, "kinetic_energy": "O 38%, C 32%, H 26%", "motion": "bends C₄H₅O₂ groups"}, {"frequency_cm-1": 252, "symmetry": "Bg", "relative_intensity": null, "raman_active": true, "kinetic_energy": "H 42%, C 26%, O 26%", "motion": "bends C₄H₅O₂ groups"}, {"frequency_cm-1": 265, "symmetry": "Ag", "relative_intensity": null, "raman_active": true, "kinetic_energy": "H 47%, C 38%", "motion": "bends C₄H₅O₂ groups"}, {"frequency_cm-1": 272, "symmetry": "Bg", "relative_intensity": null, "raman_active": true, "kinetic_energy": "C 38%, H 36%, O 24%", "motion": "bends C₄H₅O₂ groups"}, {"frequency_cm-1": 278, "symmetry": "Bu (⊥ b)", "relative_intensity": 0, "raman_active": false, "kinetic_energy": "O 65%, C 23%", "motion": "bends C₄H₅O₂ groups"}, {"frequency_cm-1": 282, "symmetry": "Au (∥ b)", "relative_intensity": 0, "raman_active": false, "kinetic_energy": "H 70%, C 27%", "motion": "bends C₄H₅O₂ groups"}, {"frequency_cm-1": 316, "symmetry": "Ag", "relative_intensity": null, "raman_active": true, "kinetic_energy": "Li 80%"}, {"frequency_cm-1": 332, "symmetry": "Au (∥ b)", "relative_intensity": 0, "raman_active": false, "kinetic_energy": "Li 82%"}, {"frequency_cm-1": 338, "symmetry": "Bg", "relative_intensity": null, "raman_active": true, "kinetic_energy": "Li 79%"}, {"frequency_cm-1": 362, "symmetry": "Bu (⊥ b)", "relative_intensity": 24, "raman_active": false, "kinetic_energy": "Li 69%, O 16%"}, {"frequency_cm-1": 385, "symmetry": "Au (∥ b)", "relative_intensity": 6, "raman_active": false, "kinetic_energy": "C 37%, Li 35%", "motion": "bends C₄H₅O₂ groups"}, {"frequency_cm-1": 390, "symmetry": "Bu (⊥ b)", "relative_intensity": 4, "raman_active": false, "kinetic_energy": "C 44%, Li 25%, O 16%", "motion": "bends C₄H₅O₂ groups"}, {"frequency_cm-1": 405, "symmetry": "Ag", "relative_intensity": null, "raman_active": true, "kinetic_energy": "C 34%, Li 32%, O 23%", "motion": "bends C₄H₅O₂ groups"}, {"frequency_cm-1": 413, "symmetry": "Bg", "relative_intensity": null, "raman_active": true, "kinetic_energy": "C 46%, O 22%, Li 18%", "motion": "bends C₄H₅O₂ groups"}, {"frequency_cm-1": 451, "symmetry": "Ag", "relative_intensity": null, "raman_active": true, "kinetic_energy": "Li 68%, C 16%"}, {"frequency_cm-1": 453, "symmetry": "Bg", "relative_intensity": null, "raman_active": true, "kinetic_energy": "Li 75%"}, {"frequency_cm-1": 455, "symmetry": "Au (∥ b)", "relative_intensity": 0, "raman_active": false, "kinetic_energy": "Li 54%, C 23%, O 18%"}, {"frequency_cm-1": 458, "symmetry": "Bu (⊥ b)", "relative_intensity": 6, "raman_active": false, "kinetic_energy": "Li 70%"}, {"frequency_cm-1": 479, "symmetry": "Ag", "relative_intensity": null, "raman_active": true, "kinetic_energy": "Li 58%, C 21%, O 17%"}, {"frequency_cm-1": 479, "symmetry": "Au (∥ b)", "relative_intensity": 29, "raman_active": false, "kinetic_energy": "Li 66%"}, {"frequency_cm-1": 515, "symmetry": "Bu (⊥ b)", "relative_intensity": 17, "raman_active": false, "kinetic_energy": "Li 71%"}, {"frequency_cm-1": 522, "symmetry": "Bg", "relative_intensity": null, "raman_active": true, "kinetic_energy": "Li 66%, O 16%"}, {"frequency_cm-1": 563, "symmetry": "Au (∥ b)", "relative_intensity": 0, "raman_active": false, "kinetic_energy": "O 51%, C 21%, Li 21%", "motion": "bends C₄H₅O₂ groups"}, {"frequency_cm-1": 567, "symmetry": "Ag", "relative_intensity": null, "raman_active": true, "kinetic_energy": "O 48%, Li 25%, C 20%", "motion": "bends C₄H₅O₂ groups"}, {"frequency_cm-1": 569, "symmetry": "Bu (⊥ b)", "relative_intensity": 12, "raman_active": false, "kinetic_energy": "O 49%, Li 26%, C 19%", "motion": "bends C₄H₅O₂ groups"}, {"frequency_cm-1": 573, "symmetry": "Bg", "relative_intensity": null, "raman_active": true, "kinetic_energy": "O 46%, Li 33%, C 17%", "motion": "bends C₄H₅O₂ groups"}, {"frequency_cm-1": 708, "symmetry": "Bu (⊥ b)", "relative_intensity": 6, "raman_active": false, "kinetic_energy": "C 47%, H 42%", "motion": "bends C₄H₅O₂ groups"}, {"frequency_cm-1": 716, "symmetry": "Ag", "relative_intensity": null, "raman_active": true, "kinetic_energy": "C 44%, H 39%, O 17%", "motion": "bends C₄H₅O₂ groups"}, {"frequency_cm-1": 720, "symmetry": "Au (∥ b)", "relative_intensity": 0, "raman_active": false, "kinetic_energy": "C 49%, H 42%", "motion": "bends C₄H₅O₂ groups"}, {"frequency_cm-1": 725, "symmetry": "Bg", "relative_intensity": null, "raman_active": true, "kinetic_energy": "C 43%, H 43%", "motion": "bends C₄H₅O₂ groups"}, {"frequency_cm-1": 736, "symmetry": "Ag", "relative_intensity": null, "raman_active": true, "kinetic_energy": "O 47%, C 39%", "motion": "bends C₄H₅O₂ groups"}, {"frequency_cm-1": 736, "symmetry": "Bu (⊥ b)", "relative_intensity": 4, "raman_active": false, "kinetic_energy": "O 53%, C 39%", "motion": "bends C₄H₅O₂ groups"}, {"frequency_cm-1": 738, "symmetry": "Au (∥ b)", "relative_intensity": 7, "raman_active": false, "kinetic_energy": "O 54%, C 36%", "motion": "bends C₄H₅O₂ groups"}, {"frequency_cm-1": 741, "symmetry": "Bg", "relative_intensity": null, "raman_active": true, "kinetic_energy": "O 47%, C 41%", "motion": "bends C₄H₅O₂ groups"}, {"frequency_cm-1": 872, "symmetry": "Au (∥ b)", "relative_intensity": 1, "raman_active": false, "kinetic_energy": "C 61%, H 34%", "motion": "bends C₄H₅O₂ groups"}, {"frequency_cm-1": 878, "symmetry": "Bu (⊥ b)", "relative_intensity": 4, "raman_active": false, "kinetic_energy": "C 62%, H 33%", "motion": "bends C₄H₅O₂ groups"}, {"frequency_cm-1": 880, "symmetry": "Bg", "relative_intensity": null, "raman_active": true, "kinetic_energy": "C 65%, H 29%", "motion": "bends C₄H₅O₂ groups"}, {"frequency_cm-1": 888, "symmetry": "Ag", "relative_intensity": null, "raman_active": true, "kinetic_energy": "C 64%, H 30%", "motion": "bends C₄H₅O₂ groups"}, {"frequency_cm-1": 920, "symmetry": "Bg", "relative_intensity": null, "raman_active": true, "kinetic_energy": "H 53%, C 33%", "motion": "bends C₄H₅O₂ groups"}, {"frequency_cm-1": 920, "symmetry": "Ag", "relative_intensity": null, "raman_active": true, "kinetic_energy": "H 54%, C 32%", "motion": "bends C₄H₅O₂ groups"}, {"frequency_cm-1": 923, "symmetry": "Bu (⊥ b)", "relative_intensity": 10, "raman_active": false, "kinetic_energy": "H 53%, C 34%", "motion": "bends C₄H₅O₂ groups"}, {"frequency_cm-1": 925, "symmetry": "Au (∥ b)", "relative_intensity": 0, "raman_active": false, "kinetic_energy": "H 50%, C 35%, O 15%", "motion": "bends C₄H₅O₂ groups"}, {"frequency_cm-1": 1009, "symmetry": "Au (∥ b)", "relative_intensity": 0, "raman_active": false, "kinetic_energy": "H 80%, C 15%", "motion": "bends C₄H₅O₂ groups"}, {"frequency_cm-1": 1011, "symmetry": "Bg", "relative_intensity": null, "raman_active": true, "kinetic_energy": "H 86%", "motion": "bends C₄H₅O₂ groups"}, {"frequency_cm-1": 1017, "symmetry": "Bu (⊥ b)", "relative_intensity": 12, "raman_active": false, "kinetic_energy": "H 90%", "motion": "bends C₄H₅O₂ groups"}, {"frequency_cm-1": 1018, "symmetry": "Ag", "relative_intensity": null, "raman_active": true, "kinetic_energy": "C 38%, H 37%, O 26%"}, {"frequency_cm-1": 1019, "symmetry": "Bu (⊥ b)", "relative_intensity": 0, "raman_active": false, "kinetic_energy": "C 47%, O 33%, H 20%", "motion": "stretches C–C"}, {"frequency_cm-1": 1022, "symmetry": "Au (∥ b)", "relative_intensity": 0, "raman_active": false, "kinetic_energy": "C 41%, H 32%, O 27%", "motion": "stretches C–C"}, {"frequency_cm-1": 1022, "symmetry": "Bg", "relative_intensity": null, "raman_active": true, "kinetic_energy": "C 44%, O 30%, H 26%", "motion": "stretches C–C"}, {"frequency_cm-1": 1022, "symmetry": "Ag", "relative_intensity": null, "raman_active": true, "kinetic_energy": "H 75%, C 19%", "motion": "bends C₄H₅O₂ groups"}, {"frequency_cm-1": 1062, "symmetry": "Bu (⊥ b)", "relative_intensity": 1, "raman_active": false, "kinetic_energy": "H 62%, C 38%", "motion": "bends C₄H₅O₂ groups"}, {"frequency_cm-1": 1064, "symmetry": "Bg", "relative_intensity": null, "raman_active": true, "kinetic_energy": "H 61%, C 39%", "motion": "bends C₄H₅O₂ groups"}, {"frequency_cm-1": 1065, "symmetry": "Ag", "relative_intensity": null, "raman_active": true, "kinetic_energy": "H 62%, C 38%", "motion": "bends C₄H₅O₂ groups"}, {"frequency_cm-1": 1065, "symmetry": "Au (∥ b)", "relative_intensity": 0, "raman_active": false, "kinetic_energy": "H 62%, C 38%", "motion": "bends C₄H₅O₂ groups"}, {"frequency_cm-1": 1134, "symmetry": "Bu (⊥ b)", "relative_intensity": 0, "raman_active": false, "kinetic_energy": "C 55%, H 43%", "motion": "bends C₄H₅O₂ groups"}, {"frequency_cm-1": 1135, "symmetry": "Bg", "relative_intensity": null, "raman_active": true, "kinetic_energy": "C 57%, H 41%"}, {"frequency_cm-1": 1135, "symmetry": "Ag", "relative_intensity": null, "raman_active": true, "kinetic_energy": "C 58%, H 40%"}, {"frequency_cm-1": 1137, "symmetry": "Au (∥ b)", "relative_intensity": 0, "raman_active": false, "kinetic_energy": "C 55%, H 43%", "motion": "bends C₄H₅O₂ groups"}, {"frequency_cm-1": 1277, "symmetry": "Bu (⊥ b)", "relative_intensity": 10, "raman_active": false, "kinetic_energy": "H 71%, C 23%", "motion": "bends C₄H₅O₂ groups"}, {"frequency_cm-1": 1277, "symmetry": "Bg", "relative_intensity": null, "raman_active": true, "kinetic_energy": "H 72%, C 22%", "motion": "bends C₄H₅O₂ groups"}, {"frequency_cm-1": 1277, "symmetry": "Ag", "relative_intensity": null, "raman_active": true, "kinetic_energy": "H 72%, C 22%", "motion": "bends C₄H₅O₂ groups"}, {"frequency_cm-1": 1279, "symmetry": "Au (∥ b)", "relative_intensity": 0, "raman_active": false, "kinetic_energy": "H 73%, C 22%", "motion": "bends C₄H₅O₂ groups"}, {"frequency_cm-1": 1307, "symmetry": "Bu (⊥ b)", "relative_intensity": 5, "raman_active": false, "kinetic_energy": "H 74%, C 25%", "motion": "bends C₄H₅O₂ groups"}, {"frequency_cm-1": 1308, "symmetry": "Ag", "relative_intensity": null, "raman_active": true, "kinetic_energy": "H 74%, C 25%", "motion": "bends C₄H₅O₂ groups"}, {"frequency_cm-1": 1309, "symmetry": "Bg", "relative_intensity": null, "raman_active": true, "kinetic_energy": "H 74%, C 25%", "motion": "bends C₄H₅O₂ groups"}, {"frequency_cm-1": 1309, "symmetry": "Au (∥ b)", "relative_intensity": 0, "raman_active": false, "kinetic_energy": "H 73%, C 26%", "motion": "bends C₄H₅O₂ groups"}, {"frequency_cm-1": 1377, "symmetry": "Bu (⊥ b)", "relative_intensity": 0, "raman_active": false, "kinetic_energy": "H 75%, C 25%", "motion": "bends C₄H₅O₂ groups"}, {"frequency_cm-1": 1389, "symmetry": "Bg", "relative_intensity": null, "raman_active": true, "kinetic_energy": "H 77%, C 23%", "motion": "bends C₄H₅O₂ groups"}, {"frequency_cm-1": 1390, "symmetry": "Au (∥ b)", "relative_intensity": 0, "raman_active": false, "kinetic_energy": "H 78%, C 22%", "motion": "bends C₄H₅O₂ groups"}, {"frequency_cm-1": 1392, "symmetry": "Ag", "relative_intensity": null, "raman_active": true, "kinetic_energy": "H 77%, C 22%", "motion": "bends C₄H₅O₂ groups"}, {"frequency_cm-1": 1415, "symmetry": "Bu (⊥ b)", "relative_intensity": 91, "raman_active": false, "kinetic_energy": "C 60%, O 28%", "motion": "stretches C–O symmetrically"}, {"frequency_cm-1": 1423, "symmetry": "Bg", "relative_intensity": null, "raman_active": true, "kinetic_energy": "C 62%, O 28%", "motion": "stretches C–O symmetrically"}, {"frequency_cm-1": 1434, "symmetry": "Ag", "relative_intensity": null, "raman_active": true, "kinetic_energy": "C 62%, O 29%", "motion": "stretches C–O symmetrically"}, {"frequency_cm-1": 1437, "symmetry": "Au (∥ b)", "relative_intensity": 16, "raman_active": false, "kinetic_energy": "C 67%, O 29%", "motion": "stretches C–O symmetrically"}, {"frequency_cm-1": 1445, "symmetry": "Bg", "relative_intensity": null, "raman_active": true, "kinetic_energy": "H 95%", "motion": "bends C₄H₅O₂ groups"}, {"frequency_cm-1": 1450, "symmetry": "Bu (⊥ b)", "relative_intensity": 14, "raman_active": false, "kinetic_energy": "H 90%", "motion": "bends C₄H₅O₂ groups"}, {"frequency_cm-1": 1450, "symmetry": "Ag", "relative_intensity": null, "raman_active": true, "kinetic_energy": "H 96%", "motion": "bends C₄H₅O₂ groups"}, {"frequency_cm-1": 1453, "symmetry": "Au (∥ b)", "relative_intensity": 0, "raman_active": false, "kinetic_energy": "H 94%", "motion": "bends C₄H₅O₂ groups"}, {"frequency_cm-1": 1456, "symmetry": "Bu (⊥ b)", "relative_intensity": 5, "raman_active": false, "kinetic_energy": "H 94%", "motion": "bends C₄H₅O₂ groups"}, {"frequency_cm-1": 1464, "symmetry": "Au (∥ b)", "relative_intensity": 1, "raman_active": false, "kinetic_energy": "H 95%", "motion": "bends C₄H₅O₂ groups"}, {"frequency_cm-1": 1474, "symmetry": "Bg", "relative_intensity": null, "raman_active": true, "kinetic_energy": "H 91%", "motion": "bends C₄H₅O₂ groups"}, {"frequency_cm-1": 1479, "symmetry": "Ag", "relative_intensity": null, "raman_active": true, "kinetic_energy": "H 91%", "motion": "bends C₄H₅O₂ groups"}, {"frequency_cm-1": 1547, "symmetry": "Ag", "relative_intensity": null, "raman_active": true, "kinetic_energy": "C 72%, O 27%", "motion": "stretches C–O antisymmetrically"}, {"frequency_cm-1": 1561, "symmetry": "Bu (⊥ b)", "relative_intensity": 19, "raman_active": false, "kinetic_energy": "C 72%, O 26%", "motion": "stretches C–O antisymmetrically"}, {"frequency_cm-1": 1577, "symmetry": "Au (∥ b)", "relative_intensity": 100, "raman_active": false, "kinetic_energy": "C 71%, O 26%", "motion": "stretches C–O antisymmetrically"}, {"frequency_cm-1": 1580, "symmetry": "Bg", "relative_intensity": null, "raman_active": true, "kinetic_energy": "C 70%, O 27%", "motion": "stretches C–O antisymmetrically"}, {"frequency_cm-1": 1689, "symmetry": "Bu (⊥ b)", "relative_intensity": 26, "raman_active": false, "kinetic_energy": "C 89%", "motion": "stretches C–C antisymmetrically"}, {"frequency_cm-1": 1692, "symmetry": "Au (∥ b)", "relative_intensity": 1, "raman_active": false, "kinetic_energy": "C 89%", "motion": "stretches C–C antisymmetrically"}, {"frequency_cm-1": 1692, "symmetry": "Ag", "relative_intensity": null, "raman_active": true, "kinetic_energy": "C 89%", "motion": "stretches C–C antisymmetrically"}, {"frequency_cm-1": 1693, "symmetry": "Bg", "relative_intensity": null, "raman_active": true, "kinetic_energy": "C 89%", "motion": "stretches C–C antisymmetrically"}, {"frequency_cm-1": 3000, "symmetry": "Bu (⊥ b)", "relative_intensity": 2, "raman_active": false, "kinetic_energy": "H 97%", "motion": "stretches C–H symmetrically"}, {"frequency_cm-1": 3001, "symmetry": "Au (∥ b)", "relative_intensity": 0, "raman_active": false, "kinetic_energy": "H 97%", "motion": "stretches C–H symmetrically"}, {"frequency_cm-1": 3003, "symmetry": "Bg", "relative_intensity": null, "raman_active": true, "kinetic_energy": "H 97%", "motion": "stretches C–H symmetrically"}, {"frequency_cm-1": 3003, "symmetry": "Ag", "relative_intensity": null, "raman_active": true, "kinetic_energy": "H 97%", "motion": "stretches C–H symmetrically"}, {"frequency_cm-1": 3056, "symmetry": "Bg", "relative_intensity": null, "raman_active": true, "kinetic_energy": "H 91%", "motion": "stretches C–H antisymmetrically"}, {"frequency_cm-1": 3057, "symmetry": "Ag", "relative_intensity": null, "raman_active": true, "kinetic_energy": "H 91%", "motion": "stretches C–H antisymmetrically"}, {"frequency_cm-1": 3057, "symmetry": "Bu (⊥ b)", "relative_intensity": 0, "raman_active": false, "kinetic_energy": "H 91%", "motion": "stretches C–H antisymmetrically"}, {"frequency_cm-1": 3057, "symmetry": "Au (∥ b)", "relative_intensity": 0, "raman_active": false, "kinetic_energy": "H 91%", "motion": "stretches C–H antisymmetrically"}, {"frequency_cm-1": 3099, "symmetry": "Bg", "relative_intensity": null, "raman_active": true, "kinetic_energy": "H 91%", "motion": "stretches C–H antisymmetrically"}, {"frequency_cm-1": 3099, "symmetry": "Bu (⊥ b)", "relative_intensity": 0, "raman_active": false, "kinetic_energy": "H 91%", "motion": "stretches C–H antisymmetrically"}, {"frequency_cm-1": 3100, "symmetry": "Ag", "relative_intensity": null, "raman_active": true, "kinetic_energy": "H 91%", "motion": "stretches C–H antisymmetrically"}, {"frequency_cm-1": 3100, "symmetry": "Au (∥ b)", "relative_intensity": 1, "raman_active": false, "kinetic_energy": "H 91%", "motion": "stretches C–H antisymmetrically"}, {"frequency_cm-1": 3121, "symmetry": "Bu (⊥ b)", "relative_intensity": 0, "raman_active": false, "kinetic_energy": "H 92%", "motion": "stretches C–H"}, {"frequency_cm-1": 3121, "symmetry": "Bg", "relative_intensity": null, "raman_active": true, "kinetic_energy": "H 92%", "motion": "stretches C–H"}, {"frequency_cm-1": 3121, "symmetry": "Ag", "relative_intensity": null, "raman_active": true, "kinetic_energy": "H 92%", "motion": "stretches C–H"}, {"frequency_cm-1": 3121, "symmetry": "Au (∥ b)", "relative_intensity": 3, "raman_active": false, "kinetic_energy": "H 92%", "motion": "stretches C–H"}, {"frequency_cm-1": 3158, "symmetry": "Bg", "relative_intensity": null, "raman_active": true, "kinetic_energy": "H 92%", "motion": "stretches C–H"}, {"frequency_cm-1": 3158, "symmetry": "Au (∥ b)", "relative_intensity": 0, "raman_active": false, "kinetic_energy": "H 92%", "motion": "stretches C–H"}, {"frequency_cm-1": 3158, "symmetry": "Ag", "relative_intensity": null, "raman_active": true, "kinetic_energy": "H 92%", "motion": "stretches C–H"}, {"frequency_cm-1": 3158, "symmetry": "Bu (⊥ b)", "relative_intensity": 0, "raman_active": false, "kinetic_energy": "H 92%", "motion": "stretches C–H"}]}, "structure": {"cell": {"a": 21.005, "b": 5.039, "c": 8.522, "beta": 104.27}, "sites": [["Li", "8f", 0.2459, 0.1477, 0.1474], ["H", "8f", 0.0055, 0.2856, 0.1081], ["H", "8f", 0.0564, 0.0002, 0.1263], ["H", "8f", 0.0678, 0.2726, 0.0041], ["H", "8f", 0.1079, 0.4445, 0.7551], ["H", "8f", 0.1359, -0.0057, 0.3925], ["C", "8f", 0.0557, 0.2162, 0.1173], ["C", "8f", 0.1025, 0.3406, 0.2569], ["C", "8f", 0.1386, 0.2088, 0.3841], ["C", "8f", 0.1839, 0.3442, 0.5214], ["O", "8f", 0.1966, 0.4125, 0.0088], ["O", "8f", 0.2082, 0.2066, 0.6466]], "relaxed_in": "r²SCAN+rVV10", "starting_structure": "a measured one from the Crystallography Open Database"}, "ground_state": {"method": "r²SCAN+rVV10", "program": "dft", "energy_above_hull_meV_per_atom": 129, "magnetic_order": "none"}, "notes_on_the_results": {"notes": ["The second strongest line, at 1415 cm⁻¹, is 91% as strong as the strongest, so a small error could make them change places.", "The Born charges, as means over directions and each element's atoms, are 1.12 for Li, 0.04 for H, 0.38 for C and −1.43 for O. A line's dipole needn't follow from the mean Born charges, since their principal values run from −1.15 to 2.74 for C and from −2.46 to −0.81 for O.", "The remaining notes are on the crystal's structure and ground state.", "Its volume ends 8% smaller than in the measured structure from which it began. The calculation leaves out thermal and zero-point expansion."]}, "run_times": {"this_property": ["r²SCAN+rVV10 finite-difference Γ-point phonons with their ground state (48 atoms, 24 k-points): 12 min on 16 vCPUs (Intel Xeon).", "r²SCAN DFPT permittivity and Born charges with their ground state (48 atoms, 24 k-points, further k-points of its own for the field's response): 17 s on 16 vCPUs (Intel Xeon).", "Together these used 3.4 vCPU-hours."]}}